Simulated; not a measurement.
{"formula": "Cu2Mn3V(PO4)6", "space_group": "P1", "property": "effective masses", "method": {"name": "r²SCAN+U without spin–orbit coupling or phonons, as the bare bands' conductivity masses, averaged over each edge's carriers at 300 K", "program": "The DFT code and BoltzTraP2 26.3.1"}, "notes": ["A carrier's mass is the harmonic mean over directions.", "The distance to the next band is the least at one k-point, among the states within 0.1 eV of the edge.", "A density-of-states mass is that of one band with both spins which would hold as many carriers.", "The moments are held in their order, which a real crystal may have lost at 300 K. Another order, even of nearly the same energy, can halve or double a heavy mass.", "Values are capped at 50 mₑ. A heavier mass is only rough, and the interpolation's noise can make it far too light.", "These masses can depend strongly on the U, and with the same U two codes differed by a quarter in one of our tests. Real carriers in such a crystal may hop as small polarons, which are left out.", "Coordinates of k are in the reciprocal axes of the conventional cell.", "The remaining notes are on the crystal's structure and ground state.", "r²SCAN binds monovalent Cu in oxides too weakly against divalent Cu and the metal, by about 0.1 eV for each Cu atom in our test against measurement. So it makes Cu₂O unstable against CuO and Cu, though the real one is stable.", "r²SCAN+U can choose the wrong magnetic order, or give one to a crystal that really has none.", "With a U, an order of the d orbitals can distort a crystal far more than it really does."], "caution": "Some of these results are doubtful; see the notes after them.", "values": {"electron_mass_mₑ": 11, "electron_masses_by_direction_mₑ": {"at 7° from b": 4.6, "at 20° from the normal to the bc plane": 20, "normal to the ab plane": "over 50"}, "electron_density_of_states_mass_mₑ": 6.4, "effective_density_of_conduction_states_at_300_K_per_cm3": 4e+20, "conduction_bottom_at": "zone-boundary point k = (0.5, −0.5, 0)", "distance_to_the_next_conduction_band_of_its_spin_eV": 0.5, "distance_to_the_conduction_bottom_of_the_other_spin_eV": 0.42, "hole_mass_mₑ": "over 50", "hole_masses_by_direction_mₑ": {"at 3° from b": 30, "at 21° from [10−1]": "over 50", "at 16° from the normal to the ab plane": "over 50"}, "hole_density_of_states_mass_mₑ": 13, "effective_density_of_valence_states_at_300_K_per_cm3": 1.2e+21, "valence_top_at": "zone-boundary point k = (0, 0, 0.5)", "distance_to_the_next_valence_band_of_its_spin_eV": 0.26, "distance_to_the_valence_top_of_the_other_spin_eV": 0.17}, "structure": {"cell": {"a": 8.091, "b": 8.374, "c": 8.442, "alpha": 116.62, "beta": 92.53, "gamma": 118.36}, "sites": [["Cu", "1a", 0, 0, 0], ["Cu", "1a", 0.4871, 0.9861, 0.4922], ["Mn", "1a", 0.3528, 0.2827, 0.6409], ["Mn", "1a", 0.6269, 0.6964, 0.3363], ["Mn", "1a", 0.8476, 0.2744, 0.1329], ["V", "1a", 0.1303, 0.7022, 0.8436], ["P", "1a", 0.0267, 0.7677, 0.2334], ["P", "1a", 0.2445, 0.5097, 0.4578], ["P", "1a", 0.434, 0.1977, 0.95], ["P", "1a", 0.5521, 0.785, 0.0284], ["P", "1a", 0.7303, 0.4599, 0.5106], ["P", "1a", 0.9497, 0.206, 0.7462], ["O", "1a", 0.0195, 0.438, 0.8219], ["O", "1a", 0.0509, 0.8129, 0.0705], ["O", "1a", 0.0905, 0.3469, 0.2579], ["O", "1a", 0.1034, 0.1624, 0.6809], ["O", "1a", 0.1773, 0.6243, 0.6083], ["O", "1a", 0.2246, 0.0037, 0.9139], ["O", "1a", 0.2253, 0.9144, 0.39], ["O", "1a", 0.2972, 0.3761, 0.4948], ["O", "1a", 0.3826, 0.8064, 0.9723], ["O", "1a", 0.4184, 0.6912, 0.447], ["O", "1a", 0.4391, 0.1782, 0.7597], ["O", "1a", 0.4549, 0.397, 0.0979], ["O", "1a", 0.5357, 0.5897, 0.8777], ["O", "1a", 0.5428, 0.803, 0.2165], ["O", "1a", 0.5582, 0.2804, 0.5237], ["O", "1a", 0.5936, 0.1619, 0.9973], ["O", "1a", 0.6815, 0.5961, 0.4756], ["O", "1a", 0.7499, 0.0547, 0.5901], ["O", "1a", 0.7608, 0.9833, 0.0688], ["O", "1a", 0.7978, 0.3433, 0.3595], ["O", "1a", 0.8762, 0.8159, 0.3007], ["O", "1a", 0.8881, 0.619, 0.7082], ["O", "1a", 0.9312, 0.1664, 0.9127], ["O", "1a", 0.9499, 0.5314, 0.1499]], "relaxed_in": "r²SCAN+U (U = 1.7 eV on Mn and 1 eV on V)", "starting_structure": "a calculated one from the Materials Project"}, "ground_state": {"method": "r²SCAN+U", "program": "dft", "energy_above_hull_meV_per_atom": 62, "magnetic_order": "ferrimagnetic", "kind_of_order_is_decided_in_this_method": false}, "notes_on_the_results": {"notes": ["Electrons, whose edge lies at the zone-boundary point k = (0.5, −0.5, 0): 4.63 mₑ at 7° from b, 20.1 at 20° from the normal to the bc plane and 880 normal to the ab plane, with a harmonic mean of 11.2. Their density-of-states mass, that of one band with both spins which would hold as many carriers as all their valleys do, is 6.39 mₑ. At the edge's own wavevector, the next band of its spin lies 0.53 eV higher. Among the states within 0.1 eV of the edge, that vertical distance falls to about 0.50 eV. The other spin's edge lies about 0.42 eV higher.", "Holes, whose edge lies at the zone-boundary point k = (0, 0, 0.5): 30.2 mₑ at 3° from b, 84 at 21° from [10−1] and 350 at 16° from the normal to the ab plane, with a harmonic mean of 63. Their density-of-states mass, that of one band with both spins which would hold as many carriers as all their valleys do, is 12.9 mₑ. At the edge's own wavevector, the next band of its spin lies 0.38 eV lower. Among the states within 0.1 eV of the edge, that vertical distance falls to about 0.26 eV. The other spin's edge lies about 0.17 eV lower.", "HSE06 puts the conduction bottom at zone-boundary point k = (0, 0.5, 0), so the electrons' masses may differ from these.", "HSE06 puts the valence top at zone-boundary point k = (0.5, −0.5, 0), so the holes' masses may differ from these.", "The gap of these bands, 0.46 eV, is well under HSE06's, 2.36, but HSE06 can overstate the gaps of such compounds, so either may be the nearer.", "The real crystal may be a metal, without these band edges.", "The remaining notes are on the crystal's structure and ground state.", "The crystal's relaxation began in space group R3 with 36 atoms in the primitive cell, and didn't keep that symmetry.", "The magnetic order is undecided, since the lowest states are too close to rank with confidence.", "The crystal has moments on Cu, which has no U, and in our tests on such compounds the gap in r²SCAN+U was typically a third of HSE06's."], "on_the_method": {"known_error": "We have no test on magnets or on bands as narrow as its electrons' and holes', whose masses depend strongly on the functional and the U, and whose real carriers often hop as small polarons."}}, "run_times": {"this_property": ["r²SCAN+U single point with band energies, 5 runs (36 atoms, 120 k-points, spin-polarised): from 1.8 min (bands at 1 k-point) to 6.3 min (bands at 320 k-points) on 16 vCPUs (AMD EPYC), summing to 21 min.", "BoltzTraP2, band interpolation and Boltzmann transport (36 atoms, 6 bands, 324 irreducible k-points): 3 s on 4 vCPUs (Intel Xeon).", "Together these used 5.7 vCPU-hours."]}}